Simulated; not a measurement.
{"material": "amorphous Hf₆₆Ba₂₃Zr₁₁ oxide", "family": "amorphous high-κ oxides", "design": {"base": "Hf", "second": "Ba", "second_percent": 23, "third": "Zr", "third_percent": 11, "fourth": null, "fourth_percent": 0, "nitrogen": 0}, "nominal_atomic_percent": {"Ba": 8.3, "Hf": 23.83, "O": 63.9, "Zr": 3.97}, "method": "One cell of this glass, which learned potentials quenched from the melt and DFT then relaxed. One cell's values scatter about the glass's. Springs kept the hot anions from pairing. So fast a quench leaves more disorder than a real glass has, and the composition may really crystallise or unmix. VASP then calculated the cells in r²SCAN+rVV10 at one k-point, without spin. A cell counts as relaxed if no force is over 0.15 eV/Å. A learned potential proposes how the ions follow a strain or a field, and directions in which it slides are pinned. That can leave one cell's modulus a fifth too high. The moduli are Voigt's averages, an upper bound. Neighbours are counted within 1.32 times the cation's usual distance to its three nearest anions, and their means are over the cations. The mean bond length averages each kind of bond's median. The formation energy is from the elements' crystals and molecules, whose runs had their own cutoff and k-meshes, with no correction. The electrons' responses are plain r²SCAN's. The spectrum is of independent electrons on a finer mesh, with the empty bands raised by HSE06's shift. Tauc's line is fitted where α is 30,000 to 200,000 per cm, and no gap is given where it ends well below the cells' lowest transitions. The index is at 633 nm, from ε∞ in a finite field, with that spectrum's dispersion.", "check_against_measurements": {"summary": "Against measurements on dense films and bulk glasses of oxides and oxynitrides, this method's mean error, and its root-mean-square error in a change, were: density 1% low and 5% (45 cases); Young's modulus 18% low and 21% (29 cases); index 1% high and 3% (34 cases); dielectric constant κ 3% low and 37% (76 cases); Tauc gap 13% low and 23% (31 cases, and 1 with no value). Over amorphous materials of all sorts, they were 1% high and 2% for 50 bond lengths, and 1% high and 13% for 53 coordination numbers. No formation energy or thermal conductivity was compared.", "properties": {"density": {"bar": "met", "least_change_taken_as_resolved": "12%"}, "Young's modulus": {"bar": "missed, with an error in a change of 21% (23% among films), against a bar of 11% and 64% for predicting no change", "least_change_taken_as_resolved": "26%"}, "refractive index": {"bar": "missed, with an error in a change of 4.1% among films, against a bar of 3.5% and 19% for predicting no change", "least_change_taken_as_resolved": "7%"}, "dielectric constant κ": {"bar": "missed, with an error in a change of 37% (45% among films), against a bar of 15% and 90% for predicting no change", "least_change_taken_as_resolved": "57%"}, "Tauc gap": {"bar": "missed, with an error in a change of 23%, against a bar of 9% and 39% for predicting no change", "least_change_taken_as_resolved": "26%"}, "mean bond length": {"bar": "missed, with an error in a change of 2.7% among films, against a bar of 2% and 22% for predicting no change", "least_change_taken_as_resolved": "4%"}, "mean coordination number": {"bar": "missed, with an error in a change of 13% (15% among films), against a bar of 10% and 69% for predicting no change", "least_change_taken_as_resolved": "17%"}}}, "atoms_in_the_cell": {"Ba": 8, "Hf": 24, "O": 64, "Zr": 4}, "density_g_per_cm3": 7.865, "youngs_modulus_gpa": 80.83, "mean_coordination": 6.583, "mean_bond_length_angstrom": 2.306, "formation_energy_ev_per_atom": -3.619, "bulk_modulus_gpa": 63.819, "shear_modulus_gpa": 31.356, "failures": [], "structure_from_the_learned_potential": {"cubic_cell_side_angstrom": 11.367, "positions_angstrom": {"Ba": [[10.791, 4.231, 5.547], [10.631, 10.111, 10.684], [4.363, 8.245, 10.046], [6.273, 1.544, 4.082], [2.728, 0.018, 2.484], [10.182, 1.336, 2.927], [6.409, 5.31, 5.249], [8.556, 2.12, 8.077]], "Hf": [[8.061, 9.779, 5.368], [9.54, 4.396, 10.714], [5.112, 3.39, 8.024], [8.073, 6.946, 8.144], [8.46, 4.316, 2.504], [3.083, 4.374, 10.842], [1.933, 10.292, 8.505], [2.511, 7.104, 4.475], [4.97, 5.303, 1.951], [11.273, 11.307, 6.226], [10.456, 6.899, 1.591], [2.777, 3.506, 3.707], [0.999, 2.6, 9.366], [2.782, 1.914, 6.242], [2.559, 5.139, 7.474], [0.74, 6.806, 9.784], [4.448, 0.832, 9.58], [4.75, 8.328, 6.525], [7.353, 10.102, 8.208], [2.285, 7.668, 1.338], [5.226, 8.897, 2.737], [6.443, 2.665, 0.093], [0.036, 9.258, 3.791], [8.571, 9.565, 2.307]], "O": [[0.749, 7.813, 5.251], [2.751, 6.45, 11.159], [0.689, 0.656, 9.27], [6.713, 9.121, 1.119], [10.053, 3.391, 1.088], [0.91, 6.492, 7.595], [6.221, 7.075, 7.331], [0.487, 8.062, 0.459], [10.361, 5.158, 2.845], [5.734, 10.577, 9.365], [0.597, 11.122, 4.358], [10.333, 7.483, 9.047], [5.084, 10.748, 3.058], [8.131, 5.771, 9.791], [4.136, 5.003, 8.832], [8.389, 11.213, 1.058], [10.389, 1.616, 6.262], [1.453, 2.735, 5.086], [3.667, 1.712, 4.394], [9.858, 8.037, 3.174], [6.24, 9.666, 6.399], [4.754, 4.071, 3.539], [7.258, 2.746, 1.905], [1.199, 2.688, 2.593], [1.065, 6.331, 2.291], [7.169, 8.733, 3.745], [3.873, 3.797, 6.427], [1.697, 4.985, 9.377], [3.84, 6.837, 2.707], [4.278, 8.425, 4.601], [1.875, 8.778, 3.11], [3.796, 9.054, 1.201], [5.711, 6.706, 0.511], [8.48, 3.598, 4.309], [1.307, 3.325, 11.254], [5.995, 2.26, 9.454], [1.679, 8.552, 9.507], [1.849, 0.205, 6.813], [2.925, 4.398, 1.629], [5.571, 0.8, 0.168], [8.614, 8.753, 7.328], [8.761, 5.769, 0.897], [6.845, 5.515, 2.717], [4.367, 1.421, 7.617], [3.27, 2.537, 9.849], [3.042, 10.917, 10.05], [7.292, 8.376, 9.666], [3.548, 9.358, 7.651], [5.08, 4.103, 0.221], [9.347, 6.36, 6.706], [8.319, 11.042, 9.686], [8.074, 11.302, 6.773], [10.55, 3.475, 9.248], [9.107, 8.309, 0.688], [10.594, 10.261, 2.186], [10.144, 9.561, 5.472], [0.065, 9.78, 7.693], [8.377, 11.025, 3.864], [8.13, 3.039, 10.601], [3.43, 6.699, 6.33], [11.162, 5.63, 11.299], [2.088, 5.183, 4.604], [1.672, 3.206, 7.57], [6.762, 3.735, 7.135]], "Zr": [[6.956, 10.704, 11.214], [10.818, 7.875, 6.984], [7.522, 7.152, 11.343], [0.602, 4.276, 1.588]]}}, "structure_relaxed_by_dft": {"cubic_cell_side_angstrom": 11.265, "positions_angstrom": {"Ba": [[10.691, 4.261, 5.571], [10.45, 10.126, 10.694], [4.353, 7.848, 9.728], [6.195, 1.544, 4.055], [2.912, 0.143, 1.901], [10.218, 1.427, 3.176], [6.373, 5.375, 5.192], [8.44, 2.15, 8.02]], "Hf": [[8.015, 9.607, 5.36], [9.452, 4.345, 10.637], [5.015, 3.368, 7.944], [7.996, 6.772, 8.115], [8.395, 4.254, 2.485], [3.086, 4.307, 10.674], [1.805, 10.201, 8.47], [2.526, 7.103, 4.438], [4.946, 5.216, 1.893], [10.846, 11.21, 6.363], [10.426, 6.85, 1.632], [2.791, 3.478, 3.711], [0.963, 2.62, 9.198], [2.67, 1.785, 6.129], [2.528, 5.111, 7.238], [0.725, 6.673, 9.66], [4.391, 0.725, 9.359], [4.712, 8.485, 6.461], [7.378, 9.941, 8.219], [2.306, 7.62, 1.289], [5.173, 8.781, 2.691], [6.391, 2.526, 0.054], [0.116, 9.282, 3.785], [8.514, 9.503, 2.335]], "O": [[0.812, 7.815, 5.209], [2.682, 6.337, 11.026], [0.457, 0.702, 9.149], [6.697, 8.876, 1.192], [9.984, 3.325, 1.098], [0.844, 6.372, 7.442], [6.13, 7.245, 7.339], [0.507, 7.997, 0.445], [10.328, 5.067, 2.858], [5.626, 10.336, 9.278], [0.424, 11.084, 4.532], [10.158, 7.249, 8.958], [5.12, 10.67, 2.857], [7.992, 5.649, 9.787], [4.101, 5.018, 8.698], [8.146, 11.097, 1.103], [10.241, 1.753, 6.165], [1.401, 2.716, 4.961], [3.602, 1.653, 4.278], [9.845, 8.004, 3.187], [6.246, 9.862, 6.399], [4.784, 4.024, 3.523], [7.15, 2.734, 1.882], [1.295, 2.62, 2.497], [1.147, 6.296, 2.363], [7.099, 8.602, 3.786], [3.866, 3.714, 6.295], [1.69, 4.895, 9.194], [3.886, 6.809, 2.692], [4.232, 8.483, 4.555], [1.928, 8.79, 3.022], [3.848, 8.946, 1.05], [5.599, 6.562, 0.41], [8.333, 3.605, 4.312], [1.348, 3.251, 11.104], [5.944, 2.134, 9.3], [1.722, 8.379, 9.36], [1.631, 0.209, 6.821], [2.947, 4.375, 1.614], [5.357, 0.734, 0.136], [8.526, 8.556, 7.281], [8.76, 5.707, 0.928], [6.825, 5.543, 2.633], [4.327, 1.343, 7.417], [3.28, 2.537, 9.586], [2.837, 10.96, 10.028], [7.315, 8.296, 9.669], [3.496, 9.504, 7.578], [5.047, 3.97, 0.172], [9.175, 6.228, 6.6], [8.118, 11.004, 9.721], [8.517, 11.042, 6.888], [10.444, 3.549, 9.092], [9.079, 8.233, 0.736], [10.511, 10.267, 2.182], [10.054, 9.342, 5.457], [11.2, 9.62, 7.768], [8.343, 10.918, 3.928], [8.093, 2.941, 10.505], [3.455, 6.802, 6.343], [11.117, 5.544, 11.226], [2.164, 5.173, 4.799], [1.646, 3.16, 7.395], [6.707, 3.933, 7.218]], "Zr": [[6.727, 10.482, 11.173], [10.666, 7.779, 6.898], [7.467, 7.056, 0.074], [0.643, 4.219, 1.558]]}}, "run_times": ["melt and quench on the learned potential PET-MAD-S 1.6 (with VASP's single points, to correct its pressure), 6 runs (100 to 102 atoms): 7,140 to 11,306 s each on 4 vCPUs (AMD EPYC).", "r²SCAN+rVV10 relaxation in VASP, 6 runs (100 to 102 atoms): 528 to 1,411 s each on 16 vCPUs (AMD EPYC, Intel Xeon).", "r²SCAN response to a field in VASP, 4 runs (100 to 102 atoms): 1,309 to 3,400 s each on 16 vCPUs (AMD EPYC, Intel Xeon).", "r²SCAN+rVV10 force constants in VASP, 4 runs (100 to 102 atoms): 791 to 3,546 s each on 16 vCPUs (AMD EPYC, Intel Xeon).", "r²SCAN+rVV10 elastic constants in VASP, 6 runs (100 to 102 atoms): 1,140 to 2,977 s each on 16 vCPUs (AMD EPYC, Intel Xeon).", "HSE06 levels in VASP, 4 runs (100 to 102 atoms): 313 to 606 s each on 16 vCPUs (AMD EPYC, Intel Xeon).", "r²SCAN optical spectrum in VASP, 4 runs (100 to 102 atoms): 735 to 1,641 s each on 16 vCPUs (AMD EPYC, Intel Xeon)."]}